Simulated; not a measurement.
{"material": "amorphous SiO₂/largely crystalline HfO₂ with an oxide layer of 50% Mg and 50% Nb, at 10.9×10¹⁴ cations/cm²", "family": "thinner and thicker dipole layers between amorphous silica and largely crystalline hafnia", "design": {"dopant": "Mg", "codopant": "Nb", "share": 50, "cations": 12}, "added_cations_1e14_per_cm2": {"Mg": 5.44, "Nb": 5.44}, "method": "Learned potentials made this structure. NEP89 quenched the two films, and PET-MAD relaxed them, and then, with every mass set to 25 u, melted the middle of the stack at 5000 K, held it at 3200 K for 4.5 ps, cooled it to 1400 K in 9 ps and then to 100 K, and relaxed it. r²SCAN at 500 eV (PAW, Γ point, dipole correction) then relaxed it for up to 12 steps, towards 0.12 eV/Å. Atoms tagged 0 stayed where the potentials put them, and those tagged 2 moved as one body. The undoped stacks' and crystalline oxides' values were calculated beforehand in the DFT code, with the same PAW files. A threshold shift is the vacuum step of a blank, which is the same stack with a layer of HfO₂, less this stack's. The blank's layer has as many cations as this one. What HSE06 adds to the blank is taken from a blank with eight. No cell was tested for whether bonds still join the silica to the hafnia.", "check_against_measurements": "At this dose the method failed its check. With La, Al and Y, mean shifts from the blank were 0.37 V off, where predicting no shift gives 0.29, though the three came out in the measured order. From the stack with no layer, which wasn't the check's zero, they were 0.20 V off. The measured values were interpolated or scaled from other doses, and the other elements and quantities are unchecked at this one. Measured with Mg alone, in other stacks: −0.2 V (Ritzenthaler et al., ICICDT 2015) and −0.5 V (Sato et al., VLSI Symposium 2008), both at unknown doses. No measured shift was compared for Nb.", "limits": "There is no silicon channel, gate metal or fixed charge, and the layer was put at the interface by hand. The potentials have no explicit long-range electrostatics. PET-MAD's energies favour large dipoles more than r²SCAN's do, so it probably exaggerates differences between layers. The slab's free faces can set its gap. The melt's height is fixed by an assumed volume for each oxide, which the added thickness mostly repeats.", "note": "This is one small glass. Its step scatters from glass to glass by 0.6 to 1.2 V, depending on the layer, so only the mean of many is a prediction. A state's shares are as the DFT code divides it among the atoms, and another division would give other shares.", "zero_of_the_shifts": "The blank only adds HfO₂ to HfO₂, which should shift nothing, yet its vacuum step lies 0.41 ± 0.05 V from that of the stack with no layer, for an unknown cause. So the zero of these shifts is unsure by about that much, and those from the blank were mostly more negative than the measured ones. This layer's mean shift is negative from the blank and positive from the stack with no layer, so the calculation doesn't show which way it moves a threshold.", "threshold_shift_of_all_cells_V": {"mean": -0.16, "standard_error": 0.075, "cells": 128, "mean_from_the_stack_with_no_layer": 0.25}, "r2SCAN": {"vacuum_step_hafnia_less_silica_eV": -2.931, "slab_gap_eV": 1.749, "highest_filled_state_shares": {"O": 0.95, "Si": 0.03, "Hf": 0.0, "Nb": 0.0, "Mg": 0.02}, "lowest_empty_state_shares": {"O": 0.31, "Si": 0.01, "Hf": 0.04, "Nb": 0.64, "Mg": 0.0}, "threshold_shift_V": 0.844, "largest_force_left_eV_per_angstrom": 0.934, "dopants": {"Mg": {"effective_coordination_number": 3.93, "oxygen_bond_angstrom": 2.004, "share_of_its_oxygens_on_Si": 0.48, "share_of_its_oxygens_on_Hf": 0.43}, "Nb": {"effective_coordination_number": 4.69, "oxygen_bond_angstrom": 1.922, "share_of_its_oxygens_on_Si": 0.26, "share_of_its_oxygens_on_Hf": 0.59}}, "Si_O_Si_bridges": 42, "oxygens_on_one_Si": 13, "O_O_bonds": 0}, "structure_from_the_learned_potentials": {"cell_angstrom": [10.5, 10.5, 30.0], "elements": "O O Si O Si O O O O O Si Si O O O O O O O Si O O Si O O O O O Si O O O O Si O Si O Si O O Si O O O Si O O O Si O Si Si Si Si Si O O O O O O O O O Si Si Si Si O Si O Si O O O Hf O O O O O O O Hf Hf O O O O O Hf Hf O O O O O O Hf Hf O O Hf O Hf O O Hf Hf O Hf Hf O O Hf O Hf O O Hf O O O O O O Hf O Hf O O Hf O O O Hf O Hf Hf O O Hf Hf O O O O O O O O Nb Mg Mg Mg O Mg Nb Mg O Nb O Nb O O O O O O O O O O Nb Nb Mg O", "tags": "111011001000011111000100110010101011101010011011010000000011000001111111212212121112222111212211112111111221122112221222212122221122111211222112111111111111111111111111111111111", "positions_angstrom": [[9.388, 2.774, 19.208], [10.237, 4.215, 9.254], [2.062, 0.504, 9.421], [2.556, 7.418, 8.659], [0.77, 0.52, 16.424], [4.09, 9.82, 14.516], [2.048, 0.667, 7.832], [3.734, 3.728, 5.899], [3.545, 0.913, 9.918], [0.396, 8.59, 7.615], [4.088, 7.032, 8.309], [5.14, 9.681, 6.78], [4.251, 5.845, 7.221], [1.139, 3.335, 11.404], [4.46, 0.917, 12.35], [6.193, 6.921, 11.958], [0.111, 7.504, 9.957], [9.677, 5.651, 11.723], [7.866, 5.01, 7.51], [4.957, 4.532, 6.583], [5.914, 10.472, 7.981], [8.031, 0.122, 9.471], [1.022, 4.642, 8.472], [4.654, 8.32, 7.519], [6.137, 1.676, 10.436], [6.341, 8.781, 10.069], [7.579, 8.41, 7.81], [7.849, 2.363, 8.249], [0.031, 2.165, 11.116], [9.134, 9.117, 5.738], [10.266, 1.68, 12.609], [1.551, 3.405, 7.56], [7.098, 4.163, 9.88], [1.189, 8.236, 8.963], [9.139, 8.174, 12.113], [9.428, 7.014, 10.978], [4.388, 8.748, 12.344], [7.139, 3.821, 8.329], [2.465, 7.04, 14.807], [9.204, 5.132, 5.367], [2.503, 4.105, 11.019], [6.347, 9.361, 5.704], [3.873, 10.435, 6.107], [2.265, 4.883, 9.606], [3.645, 10.111, 12.906], [7.524, 7.031, 5.623], [2.714, 5.035, 12.411], [0.777, 1.253, 10.034], [2.306, 0.413, 6.249], [3.867, 3.196, 11.019], [7.704, 5.474, 5.961], [7.001, 9.549, 8.805], [0.225, 5.644, 5.754], [2.143, 3.384, 6.019], [7.676, 8.526, 6.185], [5.615, 3.677, 7.8], [6.231, 4.824, 5.554], [2.024, 1.841, 5.515], [5.132, 6.615, 9.52], [8.918, 2.347, 10.668], [0.423, 7.21, 5.298], [0.58, 5.734, 7.348], [1.295, 9.807, 5.583], [1.266, 4.502, 5.19], [0.193, 8.676, 6.023], [5.694, 8.063, 12.967], [6.429, 7.176, 10.339], [7.673, 1.706, 9.746], [8.004, 6.808, 10.103], [8.525, 8.546, 13.543], [2.845, 4.16, 15.542], [4.567, 1.717, 10.899], [9.224, 6.932, 22.976], [9.188, 5.529, 19.071], [7.474, 9.685, 24.749], [5.727, 8.396, 24.37], [0.478, 2.964, 21.034], [2.228, 4.412, 22.786], [5.721, 8.045, 19.074], [3.978, 2.002, 24.808], [10.394, 9.672, 16.724], [7.73, 6.75, 17.218], [7.363, 3.049, 20.663], [9.23, 3.153, 24.374], [0.476, 0.568, 23.275], [5.732, 4.404, 22.789], [0.48, 2.002, 24.803], [2.176, 0.138, 19.347], [0.381, 0.335, 21.137], [2.122, 2.662, 19.347], [9.225, 8.397, 24.368], [7.367, 6.87, 19.311], [3.971, 9.686, 24.744], [7.475, 7.244, 24.796], [4.096, 6.83, 17.081], [0.393, 1.34, 15.123], [3.912, 5.552, 21.082], [7.483, 8.256, 20.856], [7.476, 5.813, 23.269], [3.839, 1.345, 19.516], [7.473, 0.297, 21.106], [9.019, 8.234, 18.789], [5.737, 9.436, 20.654], [2.3, 0.015, 16.186], [2.173, 9.142, 20.686], [3.973, 7.246, 24.795], [3.976, 4.442, 24.741], [2.251, 4.235, 20.674], [7.58, 1.568, 19.303], [0.471, 9.688, 24.74], [3.974, 5.815, 23.269], [6.787, 3.061, 15.852], [7.551, 5.569, 21.095], [7.48, 2.0, 24.81], [3.976, 0.568, 23.282], [0.478, 4.443, 24.737], [4.019, 6.808, 19.273], [5.73, 9.655, 22.791], [2.226, 6.935, 22.972], [5.73, 3.15, 24.376], [2.229, 1.682, 22.987], [0.575, 5.474, 20.926], [5.726, 6.929, 22.979], [9.277, 0.356, 19.177], [2.223, 9.658, 22.786], [9.228, 4.407, 22.786], [2.229, 3.154, 24.372], [5.729, 1.679, 22.994], [2.34, 3.539, 17.408], [8.453, 7.497, 14.809], [9.226, 1.683, 22.99], [7.477, 0.565, 23.283], [5.692, 0.498, 19.211], [5.831, 4.612, 15.354], [5.689, 1.272, 15.449], [2.225, 8.398, 24.365], [2.187, 7.649, 19.211], [5.775, 4.302, 20.726], [0.475, 5.817, 23.264], [7.48, 4.441, 24.744], [9.22, 9.658, 22.789], [9.277, 4.198, 20.68], [9.159, 9.42, 20.653], [0.476, 7.247, 24.791], [2.09, 10.144, 12.827], [5.774, 5.49, 19.148], [9.209, 9.872, 14.094], [5.411, 7.352, 14.484], [0.804, 1.595, 17.644], [0.314, 8.302, 20.857], [8.434, 4.537, 15.838], [3.961, 7.855, 15.642], [7.502, 0.312, 14.714], [8.85, 4.451, 10.488], [7.018, 6.121, 15.385], [7.618, 9.667, 16.444], [0.341, 6.963, 19.417], [4.183, 0.426, 16.19], [0.407, 0.149, 13.501], [4.016, 0.244, 21.189], [2.08, 5.189, 14.179], [0.44, 4.545, 14.26], [0.401, 1.553, 19.621], [4.016, 8.242, 20.838], [10.396, 6.838, 16.83], [2.801, 4.974, 18.755], [8.061, 2.159, 14.656], [6.926, 9.085, 13.348], [1.771, 9.474, 9.794], [3.772, 1.933, 17.425], [0.48, 4.15, 17.238], [6.939, 2.617, 17.794], [4.601, 9.324, 16.936], [9.517, 5.281, 17.13], [8.894, 8.472, 16.768], [9.852, 2.755, 14.217], [4.239, 3.005, 20.574]]}, "structure_after_r2SCAN": {"cell_angstrom": [10.5, 10.5, 30.0], "elements": "O O Si O Si O O O O O Si Si O O O O O O O Si O O Si O O O O O Si O O O O Si O Si O Si O O Si O O O Si O O O Si O Si Si Si Si Si O O O O O O O O O Si Si Si Si O Si O Si O O O Hf O O O O O O O Hf Hf O O O O O Hf Hf O O O O O O Hf Hf O O Hf O Hf O O Hf Hf O Hf Hf O O Hf O Hf O O Hf O O O O O O Hf O Hf O O Hf O O O Hf O Hf Hf O O Hf Hf O O O O O O O O Nb Mg Mg Mg O Mg Nb Mg O Nb O Nb O O O O O O O O O O Nb Nb Mg O", "tags": "111011001000011111000100110010101011101010011011010000000011000001111111212212121112222111212211112111111221122112221222212122221122111211222112111111111111111111111111111111111", "positions_angstrom": [[9.82, 3.597, 18.915], [10.409, 4.01, 9.532], [2.072, 0.546, 9.423], [2.556, 7.418, 8.659], [0.969, 1.554, 16.002], [4.149, 10.386, 14.352], [2.048, 0.667, 7.832], [3.734, 3.728, 5.899], [3.564, 1.002, 9.909], [0.396, 8.59, 7.615], [4.088, 7.032, 8.309], [5.14, 9.681, 6.78], [4.251, 5.845, 7.221], [1.832, 3.213, 11.101], [4.501, 1.4, 12.261], [6.114, 7.188, 11.971], [0.147, 7.391, 9.922], [9.576, 5.71, 11.769], [7.866, 5.01, 7.51], [4.957, 4.532, 6.583], [5.914, 10.472, 7.981], [8.133, 0.034, 9.407], [1.022, 4.642, 8.472], [4.654, 8.32, 7.519], [6.258, 1.603, 10.333], [6.285, 8.826, 10.053], [7.579, 8.41, 7.81], [7.849, 2.363, 8.249], [0.271, 2.684, 10.707], [9.134, 9.117, 5.738], [10.371, 2.775, 12.319], [1.551, 3.405, 7.56], [7.08, 4.279, 9.85], [1.189, 8.236, 8.963], [9.296, 8.362, 11.947], [9.412, 7.068, 10.952], [4.432, 9.235, 12.22], [7.139, 3.821, 8.329], [2.9, 7.585, 14.486], [9.204, 5.132, 5.367], [2.924, 4.28, 10.737], [6.347, 9.361, 5.704], [3.873, 10.435, 6.107], [2.317, 5.058, 9.423], [3.654, 10.602, 12.75], [7.524, 7.031, 5.623], [3.116, 5.272, 12.092], [0.787, 1.313, 10.012], [2.306, 0.413, 6.249], [4.34, 3.488, 10.543], [7.704, 5.474, 5.961], [7.001, 9.549, 8.805], [0.225, 5.644, 5.754], [2.143, 3.384, 6.019], [7.676, 8.526, 6.185], [5.615, 3.677, 7.8], [6.231, 4.824, 5.554], [2.024, 1.841, 5.515], [5.103, 6.626, 9.55], [8.958, 2.308, 10.56], [0.423, 7.21, 5.298], [0.58, 5.734, 7.348], [1.295, 9.807, 5.583], [1.266, 4.502, 5.19], [0.193, 8.676, 6.023], [5.814, 8.586, 12.717], [6.394, 7.229, 10.335], [7.794, 1.606, 9.684], [7.973, 6.892, 10.137], [8.674, 9.203, 13.149], [3.218, 4.729, 15.27], [4.7, 1.901, 10.683], [9.671, 7.708, 22.671], [9.671, 6.39, 18.768], [7.921, 10.461, 24.444], [6.174, 9.172, 24.064], [0.9, 3.764, 20.74], [2.676, 5.188, 22.481], [6.171, 8.863, 18.762], [4.425, 2.778, 24.503], [10.9, 10.531, 16.329], [8.164, 7.545, 16.934], [7.772, 3.856, 20.286], [9.678, 3.929, 24.069], [0.923, 1.344, 22.97], [6.179, 5.18, 22.484], [0.927, 2.778, 24.498], [2.578, 0.934, 19.033], [0.814, 1.141, 20.843], [2.556, 3.422, 19.093], [9.672, 9.173, 24.063], [7.809, 7.682, 18.999], [4.418, 10.462, 24.438], [7.922, 8.02, 24.491], [4.481, 7.595, 16.88], [0.128, 2.249, 14.863], [4.368, 6.333, 20.801], [7.935, 9.048, 20.558], [7.923, 6.589, 22.964], [4.274, 2.126, 19.206], [7.947, 1.096, 20.802], [9.386, 9.123, 18.433], [6.185, 10.229, 20.339], [2.539, 1.528, 15.47], [2.618, 9.946, 20.374], [4.42, 8.023, 24.49], [4.423, 5.218, 24.436], [2.712, 5.011, 20.374], [8.023, 2.363, 18.948], [0.919, 10.464, 24.435], [4.422, 6.591, 22.964], [7.003, 3.834, 15.484], [7.989, 6.362, 20.794], [7.927, 2.776, 24.505], [4.424, 1.344, 22.976], [0.925, 5.219, 24.432], [4.46, 7.602, 18.98], [6.177, 10.431, 22.486], [2.674, 7.711, 22.666], [6.178, 3.926, 24.071], [2.676, 2.458, 22.682], [1.017, 6.266, 20.679], [6.173, 7.705, 22.674], [9.744, 1.173, 18.842], [2.671, 10.434, 22.48], [9.675, 5.183, 22.481], [2.676, 3.93, 24.067], [6.176, 2.455, 22.689], [2.672, 4.293, 17.128], [8.682, 8.38, 14.577], [9.674, 2.459, 22.685], [7.925, 1.341, 22.977], [6.147, 1.299, 18.943], [6.12, 5.459, 15.165], [5.926, 1.987, 15.096], [2.672, 9.174, 24.06], [2.615, 8.426, 18.957], [6.205, 5.104, 20.42], [0.922, 6.593, 22.959], [7.928, 5.217, 24.439], [9.667, 10.434, 22.484], [9.698, 5.017, 20.352], [9.594, 10.232, 20.324], [0.924, 8.023, 24.486], [2.096, 10.67, 12.703], [6.223, 6.292, 18.85], [9.328, 10.622, 13.43], [5.711, 8.125, 14.357], [1.183, 2.514, 17.316], [0.737, 9.112, 20.551], [8.812, 5.308, 15.517], [4.198, 8.574, 15.41], [7.885, 1.229, 14.259], [8.705, 4.334, 10.725], [7.321, 6.953, 15.167], [8.134, 10.629, 16.067], [0.824, 7.685, 19.226], [4.374, 1.264, 15.85], [0.475, 1.133, 13.106], [4.425, 1.014, 20.884], [2.551, 5.751, 13.839], [0.85, 5.395, 14.002], [0.829, 2.367, 19.333], [4.467, 9.041, 20.534], [10.722, 7.724, 16.273], [3.215, 5.742, 18.494], [8.097, 3.158, 14.042], [7.083, 9.597, 12.834], [1.75, 9.502, 9.792], [4.21, 2.725, 17.197], [0.908, 5.137, 17.009], [7.44, 3.304, 17.377], [4.505, 10.173, 16.744], [9.889, 6.184, 16.739], [9.338, 9.359, 16.418], [9.93, 3.9, 13.808], [4.685, 3.791, 20.26]]}, "run_times": ["melt and quench of 2 cells with the learned potential PET-MAD, 64 runs (177 atoms): 2,523 to 6,088 s each on 4 vCPUs (AMD EPYC, Intel Xeon).", "r²SCAN relaxation, 128 runs (177 atoms): 108 to 919 s each on 16 vCPUs (AMD EPYC, Intel Xeon).", "HSE06 single point, 4 runs (177 atoms): 481 to 632 s each on 16 vCPUs (AMD EPYC)."]}